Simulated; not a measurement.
{"formula": "Sb17S27", "space_group": "P1", "property": "electric field gradients and quadrupole couplings", "method": {"name": "r²SCAN+rVV10", "program": "dft", "known_error": "In our tests on 74 crystals, 83 quadrupole couplings of various elements lay typically 10% from the measured ones, and within 25% four times in five, though small ones can be far off."}, "notes": ["The gradients are for atoms at rest. Vzz is the tensor's principal value of largest size. A coupling is the size of eQVzz/h, for the isotope's tabulated quadrupole moment Q (Stone, IAEA, INDC(NDS)-0833, 2021). A site's number counts its element's sites in the structure's order.", "Spin–orbit coupling is left out, which can move the gradients at and beside Sb. In our tests it moved some heavy elements' by next to nothing, and Bi's in Bi₂Se₃ by over half."], "caution": "Some of these results are doubtful; see the notes after them.", "values": {"sites": {"Sb1": {"Vzz_1e21_V_per_m2": -11.4, "asymmetry": 0.15, "Vzz_axis": "at 50° to its shortest bond (to S)", "isotope": "121Sb", "quadrupole_coupling_size_MHz": 149, "highest_NQR_line_MHz": 44.6}, "Sb2": {"Vzz_1e21_V_per_m2": -18.8, "asymmetry": 0.57, "Vzz_axis": "at 52° to its shortest bond (to S)", "isotope": "121Sb", "quadrupole_coupling_size_MHz": 247, "highest_NQR_line_MHz": 70.2}, "Sb3": {"Vzz_1e21_V_per_m2": -19.3, "asymmetry": 0.22, "Vzz_axis": "at 42° to its shortest bond (to S)", "isotope": "121Sb", "quadrupole_coupling_size_MHz": 253, "highest_NQR_line_MHz": 75.1}, "Sb4": {"Vzz_1e21_V_per_m2": -15.3, "asymmetry": 0.53, "Vzz_axis": "at 38° to its shortest bond (to S)", "isotope": "121Sb", "quadrupole_coupling_size_MHz": 200, "highest_NQR_line_MHz": 57.2}, "Sb5": {"Vzz_1e21_V_per_m2": -23.9, "asymmetry": 0.11, "Vzz_axis": "at 28° to its shortest bond (to S)", "isotope": "121Sb", "quadrupole_coupling_size_MHz": 314, "highest_NQR_line_MHz": 93.9}, "Sb6": {"Vzz_1e21_V_per_m2": -25.1, "asymmetry": 0.34, "Vzz_axis": "at 22° to its shortest bond (to S)", "isotope": "121Sb", "quadrupole_coupling_size_MHz": 330, "highest_NQR_line_MHz": 96.9}, "Sb7": {"Vzz_1e21_V_per_m2": -8.78, "asymmetry": 0.53, "Vzz_axis": "at 49° to its shortest bond (to S)", "isotope": "121Sb", "quadrupole_coupling_size_MHz": 115, "highest_NQR_line_MHz": 33.0}, "Sb8": {"Vzz_1e21_V_per_m2": 19.2, "asymmetry": 0.9, "Vzz_axis": "at 88° to its shortest bond (to S)", "isotope": "121Sb", "quadrupole_coupling_size_MHz": 253, "highest_NQR_line_MHz": 67.9}, "Sb9": {"Vzz_1e21_V_per_m2": -20.0, "asymmetry": 0.45, "Vzz_axis": "at 30° to its shortest bond (to S)", "isotope": "121Sb", "quadrupole_coupling_size_MHz": 262, "highest_NQR_line_MHz": 75.7}, "Sb10": {"Vzz_1e21_V_per_m2": -9.74, "asymmetry": 0.67, "Vzz_axis": "at 42° to its shortest bond (to S)", "isotope": "121Sb", "quadrupole_coupling_size_MHz": 128, "highest_NQR_line_MHz": 35.7}, "Sb11": {"Vzz_1e21_V_per_m2": -19.2, "asymmetry": 0.15, "Vzz_axis": "at 25° to its shortest bond (to S)", "isotope": "121Sb", "quadrupole_coupling_size_MHz": 253, "highest_NQR_line_MHz": 75.5}, "Sb12": {"Vzz_1e21_V_per_m2": -14.9, "asymmetry": 0.06, "Vzz_axis": "at 18° to its shortest bond (to S)", "isotope": "121Sb", "quadrupole_coupling_size_MHz": 196, "highest_NQR_line_MHz": 58.7}, "Sb13": {"Vzz_1e21_V_per_m2": -16.0, "asymmetry": 0.17, "Vzz_axis": "along c", "isotope": "121Sb", "quadrupole_coupling_size_MHz": 210, "highest_NQR_line_MHz": 62.7}, "Sb14": {"Vzz_1e21_V_per_m2": -5.11, "asymmetry": 0.81, "Vzz_axis": "at 15° to its shortest bond (to S)", "isotope": "121Sb", "quadrupole_coupling_size_MHz": 67.1, "highest_NQR_line_MHz": 18.3}, "Sb15": {"Vzz_1e21_V_per_m2": -17.3, "asymmetry": 0.04, "Vzz_axis": "towards a neighbouring S", "isotope": "121Sb", "quadrupole_coupling_size_MHz": 227, "highest_NQR_line_MHz": 68.2}, "Sb16": {"Vzz_1e21_V_per_m2": 12.8, "asymmetry": 0.71, "Vzz_axis": "towards a neighbouring S", "isotope": "121Sb", "quadrupole_coupling_size_MHz": 168, "highest_NQR_line_MHz": 46.5}, "Sb17": {"Vzz_1e21_V_per_m2": -12.6, "asymmetry": 0.23, "Vzz_axis": "at 26° to its shortest bond (to S)", "isotope": "121Sb", "quadrupole_coupling_size_MHz": 165, "highest_NQR_line_MHz": 48.9}, "S1": {"Vzz_1e21_V_per_m2": -15.2, "asymmetry": 0.38, "isotope": "33S", "quadrupole_coupling_size_MHz": 25.5, "highest_NQR_line_MHz": 13.1}, "S2": {"Vzz_1e21_V_per_m2": -12.0, "asymmetry": 0.28, "isotope": "33S", "quadrupole_coupling_size_MHz": 20.1, "highest_NQR_line_MHz": 10.2}, "S3": {"Vzz_1e21_V_per_m2": -9.6, "asymmetry": 0.63, "isotope": "33S", "quadrupole_coupling_size_MHz": 16.1, "highest_NQR_line_MHz": 8.56}, "S4": {"Vzz_1e21_V_per_m2": -12.7, "asymmetry": 0.66, "isotope": "33S", "quadrupole_coupling_size_MHz": 21.3, "highest_NQR_line_MHz": 11.4}, "S5": {"Vzz_1e21_V_per_m2": -9.88, "asymmetry": 0.81, "isotope": "33S", "quadrupole_coupling_size_MHz": 16.6, "highest_NQR_line_MHz": 9.15}, "S6": {"Vzz_1e21_V_per_m2": -8.87, "asymmetry": 0.92, "isotope": "33S", "quadrupole_coupling_size_MHz": 14.9, "highest_NQR_line_MHz": 8.43}, "S7": {"Vzz_1e21_V_per_m2": -6.43, "asymmetry": 0.97, "isotope": "33S", "quadrupole_coupling_size_MHz": 10.8, "highest_NQR_line_MHz": 6.18}, "S8": {"Vzz_1e21_V_per_m2": -8.92, "asymmetry": 0.22, "isotope": "33S", "quadrupole_coupling_size_MHz": 15.0, "highest_NQR_line_MHz": 7.54}, "S9": {"Vzz_1e21_V_per_m2": 9.68, "asymmetry": 0.77, "isotope": "33S", "quadrupole_coupling_size_MHz": 16.2, "highest_NQR_line_MHz": 8.9}, "S10": {"Vzz_1e21_V_per_m2": -9.52, "asymmetry": 0.51, "isotope": "33S", "quadrupole_coupling_size_MHz": 16.0, "highest_NQR_line_MHz": 8.32}, "S11": {"Vzz_1e21_V_per_m2": -9.87, "asymmetry": 0.46, "isotope": "33S", "quadrupole_coupling_size_MHz": 16.6, "highest_NQR_line_MHz": 8.57}, "S12": {"Vzz_1e21_V_per_m2": 4.33, "asymmetry": 0.69, "isotope": "33S", "quadrupole_coupling_size_MHz": 7.26, "highest_NQR_line_MHz": 3.91}, "S13": {"Vzz_1e21_V_per_m2": -8.28, "asymmetry": 0.94, "isotope": "33S", "quadrupole_coupling_size_MHz": 13.9, "highest_NQR_line_MHz": 7.91}, "S14": {"Vzz_1e21_V_per_m2": -7.37, "asymmetry": 0.71, "isotope": "33S", "quadrupole_coupling_size_MHz": 12.4, "highest_NQR_line_MHz": 6.68}, "S15": {"Vzz_1e21_V_per_m2": 7.66, "asymmetry": 0.46, "isotope": "33S", "quadrupole_coupling_size_MHz": 12.9, "highest_NQR_line_MHz": 6.65}, "S16": {"Vzz_1e21_V_per_m2": -14.9, "asymmetry": 0.36, "isotope": "33S", "quadrupole_coupling_size_MHz": 24.9, "highest_NQR_line_MHz": 12.7}, "S17": {"Vzz_1e21_V_per_m2": -7.13, "asymmetry": 0.85, "isotope": "33S", "quadrupole_coupling_size_MHz": 12.0, "highest_NQR_line_MHz": 6.66}, "S18": {"Vzz_1e21_V_per_m2": -11.9, "asymmetry": 0.34, "isotope": "33S", "quadrupole_coupling_size_MHz": 19.9, "highest_NQR_line_MHz": 10.1}, "S19": {"Vzz_1e21_V_per_m2": 8.29, "asymmetry": 0.76, "isotope": "33S", "quadrupole_coupling_size_MHz": 13.9, "highest_NQR_line_MHz": 7.6}, "S20": {"Vzz_1e21_V_per_m2": 19.1, "asymmetry": 0.69, "isotope": "33S", "quadrupole_coupling_size_MHz": 32.0, "highest_NQR_line_MHz": 17.2}, "S21": {"Vzz_1e21_V_per_m2": -11.6, "asymmetry": 0.16, "isotope": "33S", "quadrupole_coupling_size_MHz": 19.5, "highest_NQR_line_MHz": 9.77}, "S22": {"Vzz_1e21_V_per_m2": -3.72, "asymmetry": 0.58, "isotope": "33S", "quadrupole_coupling_size_MHz": 6.25, "highest_NQR_line_MHz": 3.3}, "S23": {"Vzz_1e21_V_per_m2": -16.0, "asymmetry": 0.81, "isotope": "33S", "quadrupole_coupling_size_MHz": 26.8, "highest_NQR_line_MHz": 14.8}, "S24": {"Vzz_1e21_V_per_m2": 14.4, "asymmetry": 0.06, "isotope": "33S", "quadrupole_coupling_size_MHz": 24.1, "highest_NQR_line_MHz": 12.1}, "S25": {"Vzz_1e21_V_per_m2": -12.3, "asymmetry": 0.45, "isotope": "33S", "quadrupole_coupling_size_MHz": 20.6, "highest_NQR_line_MHz": 10.6}, "S26": {"Vzz_1e21_V_per_m2": -10.5, "asymmetry": 0.19, "isotope": "33S", "quadrupole_coupling_size_MHz": 17.6, "highest_NQR_line_MHz": 8.87}, "S27": {"Vzz_1e21_V_per_m2": 8.35, "asymmetry": 0.63, "isotope": "33S", "quadrupole_coupling_size_MHz": 14.0, "highest_NQR_line_MHz": 7.46}}}, "structure": {"cell": {"a": 8.714, "b": 8.758, "c": 15.142, "alpha": 95.18, "beta": 102.33, "gamma": 96.33}, "sites": [["Sb", "1a", 0, 0, 0], ["Sb", "1a", 0.0079, 0.8256, 0.2786], ["Sb", "1a", 0.0181, 0.427, 0.1548], ["Sb", "1a", -0.0015, 0.566, 0.8655], ["Sb", "1a", 0.1026, 0.2804, 0.457], ["Sb", "1a", 0.2886, 0.5041, 0.6746], ["Sb", "1a", 0.3349, 0.7787, 0.1333], ["Sb", "1a", 0.3477, 0.1985, 0.2673], ["Sb", "1a", 0.331, 0.9331, 0.8606], ["Sb", "1a", 0.3481, 0.353, 0.0025], ["Sb", "1a", 0.4169, 0.6331, 0.4536], ["Sb", "1a", 0.6112, 0.8445, 0.689], ["Sb", "1a", 0.6653, 0.1069, 0.1412], ["Sb", "1a", 0.6703, 0.6763, 0.0021], ["Sb", "1a", 0.6863, 0.2531, 0.8774], ["Sb", "1a", 0.7891, 0.9114, 0.4899], ["Sb", "1a", 0.9566, 0.1824, 0.6911], ["S", "1a", 0.0039, 0.5489, 0.3048], ["S", "1a", 0.0115, 0.3081, 0.9272], ["S", "1a", 0.0347, 0.9091, 0.8431], ["S", "1a", 0.0526, 0.9258, 0.4415], ["S", "1a", 0.1369, 0.5616, 0.5277], ["S", "1a", 0.2299, 0.2186, 0.6091], ["S", "1a", 0.3063, 0.8853, 0.2945], ["S", "1a", 0.3179, 0.4695, 0.1876], ["S", "1a", 0.309, 0.8497, 0.6997], ["S", "1a", 0.3368, 0.0435, 0.0715], ["S", "1a", 0.3576, 0.619, 0.9455], ["S", "1a", 0.3692, 0.2243, 0.8411], ["S", "1a", 0.3892, 0.2961, 0.4291], ["S", "1a", 0.5079, 0.9179, 0.5329], ["S", "1a", 0.5482, 0.5579, 0.6036], ["S", "1a", 0.6369, 0.2082, 0.2934], ["S", "1a", 0.6389, 0.8239, 0.1736], ["S", "1a", 0.6488, 0.4103, 0.0675], ["S", "1a", 0.6642, 0.1723, 0.7146], ["S", "1a", 0.6759, 0.6835, 0.3907], ["S", "1a", 0.695, 0.9538, 0.9384], ["S", "1a", 0.6938, 0.5434, 0.8413], ["S", "1a", 0.8123, 0.197, 0.5274], ["S", "1a", 0.9023, 0.8563, 0.6363], ["S", "1a", 0.979, 0.1568, 0.2011], ["S", "1a", 0.9928, 0.7371, 0.0618], ["S", "1a", 0.975, 0.4852, 0.7017]], "relaxed_in": "r²SCAN+rVV10", "starting_structure": "a calculated one from the Alexandria database"}, "ground_state": {"method": "r²SCAN+rVV10", "program": "dft", "energy_above_hull_meV_per_atom": 68, "magnetic_order": "none"}, "notes_on_the_results": {"notes": ["By Löwdin's projections, Sb5's p orbital along the axis of Vzz holds 0.93 electrons, and the two across it 0.73 each on average; Sb6's p orbital along the axis of Vzz holds 0.93 electrons, and the two across it 0.74 each on average; Sb9's p orbital along the axis of Vzz holds 0.90 electrons, and the two across it 0.76 each on average. These counts move charge from anions to cations, so they compare only between sites with like neighbours, and to about 0.03 electron. In our tests an imbalance of under 0.2 electron followed the gradient poorly.", "At S1, S2, S3, S4, S5, S6, S7, S8, S9, S10, S11, S12, S13, S14, S15, S16, S17, S18, S19, S20, S21, S22, S23, S24, S25, S26 and S27, a coarser mesh of k-points may change the gradient by up to a quarter, or by 0.04 × 10²¹ V/m² where it is small.", "Where the asymmetry is near 1, Vzz's sign and axis say little.", "The remaining notes are on the crystal's structure and ground state.", "The ground state's Fermi level lies about 0.2 eV below a gap of about 0.4 eV, with 1 hole between them for every 44 atoms."]}, "run_times": {"this_property": ["r²SCAN+rVV10 single point with electric field gradients, 2 runs (44 atoms): 2.4 min (60 k-points) and 4.3 min (108 k-points) on 16 vCPUs (AMD EPYC).", "r²SCAN+rVV10 single point (44 atoms, 90 k-points): 5.1 min on 16 vCPUs (AMD EPYC).", "Together these used 3.1 vCPU-hours."]}}